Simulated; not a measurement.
{"formula": "Ir2Zn3Ga", "space_group": "C2/c", "property": "optical response and colour of a metal", "method": {"name": "r²SCAN", "program": "dft", "known_error": "In our tests on 21 metals, its reflectance near 633 nm missed the measured one by 4 percentage points in the median, but by 19 to 28 in copper, TiN and AuAl₂, and in an earlier test by 38 in VN."}, "notes": ["The spectrum is that of independent particles, without local fields or spin–orbit coupling. The free electrons' damping isn't calculated, but taken as 0.1 eV. The transitions between bands are smeared by 0.1 eV, and their lifetimes, which would smooth peaks and dips, are left out.", "A reflectance is a flat surface's at normal incidence, and the colour is that of its mirror reflection in daylight. They and ε are means over polarisations. The film is free-standing and has that mean ε, and the sunlight is AM1.5G. The sphere is far smaller than the wavelength, and a value for a range is a mean over photon energy.", "The lowest plasmon is taken as the first energy at which ε₁ rises through zero with an ε₂ under 2, or under 5 if that zero is sharp. The strongest peak of energy loss can lie far higher. Over 8 eV ε₁ often grazes zero, so the plasmon can be many eV wide, and another zero could have counted. Its energy hasn't been tested against measurement."], "values": {"unscreened_plasma_energy_of_free_electrons_eV": 3.98, "least_unscreened_plasma_energy_over_polarisations_eV": 3.42, "polarisation_of_plasmon_and_onset": "in the direction in which the crystal conducts best", "lowest_plasmon_eV": 14.76, "interband_onset_eV": null, "reflectance_percent": {"450 nm": 40, "550 nm": 43, "633 nm": 50, "650 nm": 52}, "permittivity_at_633_nm": {"ε1": -2.0, "ε2": 12}, "interband_ε2": {"0.5 eV": 84, "0.75 eV": 40, "1 eV": 26, "1.25 eV": 18, "1.5 eV": 16, "2 eV": 11, "3 eV": 8.0, "5 eV": 10}, "plasmonic_quality_−ε1/ε2_at_633_nm": 0.18, "colour_CIELAB": {"L*": 72, "a*": 4, "b*": 5, "C*": 6}, "sunlight_absorbed_by_an_opaque_piece_percent": 43, "daylight_through_a_10_nm_film_percent": 38, "width_of_hyperbolic_range_eV": 0.0, "absorption_of_a_small_sphere_in_water_um2_per_um3": {"400 to 700 nm": 23, "700 to 1350 nm": 7.3}, "mean_interband_ε2_from_800_to_2500_nm": 32}, "structure": {"cell": {"a": 5.025, "b": 9.602, "c": 8.341, "beta": 103.42}, "sites": [["Ir", "8f", 0.1329, 0.1277, 0.0083], ["Zn", "4e", 0, 0.7198, 0.25], ["Zn", "8f", 0.1141, 0.3761, 0.463], ["Ga", "4e", 0, 0.0186, 0.25]], "relaxed_in": "r²SCAN", "starting_structure": "a calculated one from the Alexandria database"}, "ground_state": {"method": "r²SCAN", "program": "dft", "energy_above_hull_meV_per_atom": 100, "magnetic_order": "none"}, "notes_on_the_results": {"notes": ["The free electrons' plasma energy is 3.98 eV (4.5 nearly perpendicular to the bc plane, 3.9 at 6° from c and 3.4 along b). The plasmon is given for light polarised in the direction in which the crystal conducts best. That polarisation's ε₁ first rises through zero at 2.93 eV, but with an ε₂ of 7.8 that is too damped to count as a plasmon. The lowest zero that is sharp, or has little loss, is the plasmon at 14.76 eV.", "Up to 8 eV, the mean ε₂ of the transitions between bands has a local peak of 10 at 5.0 eV. For light polarised in the direction in which the crystal conducts best, the ε₂ of the transitions between bands is already over 1 at 0.3 eV, the lowest energy that is looked at, so no onset is given. A clear window, in which it stays under 1 just above the plasmon, is looked for only where the plasmon lies under 5 eV.", "At 633 nm, by axis, ε is −3.9 + 11i along a, −2.9 + 7.3i along b and 0.65 + 17i perpendicular to the ab plane. Depending on the polarisation, the reflectance runs from 47 to 52%, a contrast of 5 points.", "The absorption of a small sphere of it in water has no strong, clear peak between 0.5 and 5 eV. The sphere's plasmon needs ε₁ near −3.5 and a small ε₂.", "From 2.20 eV to 3.28 eV, ε₁ is negative for one polarisation and positive for another, and that is the widest of several such stretches. But to count as hyperbolic it has to be larger in size than ε₂ in both, and no such range is 0.05 eV wide. Within that stretch it comes nearest at 2.64 eV, where ε is −3.0 + 11i at 39° from c and 3.1 + 6.7i along b."]}, "run_times": {"this_property": ["r²SCAN single point with independent-particle optics (12 atoms, 324 k-points, 164 bands, k·p interpolation between the k-points): 2.0 min on 16 vCPUs (Intel Xeon)."]}}